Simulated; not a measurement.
{"formula": "CuAs2O6", "space_group": "C2/m", "property": "magnetic ground state among collinear orders", "method": {"name": "r²SCAN", "program": "dft", "known_error": "On insulators without a U in our tests, it told rightly whether a magnet has a net moment or is an antiferromagnet in 124 of 135, missed measured ordered moments by 0.4 μB on average, and gave an order to 9 of 22 that really have none. Its competing phases and elements may have used one too. Put on one zero, their energies agreed within 0.13 meV per atom in nine of ten, but about one magnetic run in fifty ended in another state."}, "notes": ["The moments are spins alone, and a site's is that within a sphere whose radius is about 0.4 of its atom's shortest bond.", "A label such as O2 counts that element's sites, in the structure's order."], "caution": "Some of these results are doubtful; see the notes after them.", "values": {"magnetic_order": "antiferromagnetic", "kind_of_order_is_decided_in_this_method": true, "net_moment_μB_per_formula_unit": 0.0, "site_moments_μB": {"Cu": [0.73, -0.73], "O2": [0.04, -0.04]}, "list_of_orders_from_another_structure_or_filling": [{"order": "parallel spins", "energy_meV_per_magnetic_atom": 0}, {"order": "spins opposed in half of the Cu–Cu pairs at 4.47 Å and 2/3 at 4.78 Å", "energy_meV_per_magnetic_atom": 9.5}, {"order": "spins opposed in all of the Cu–Cu pairs at 4.47 Å and 2/3 at 4.78 Å", "energy_meV_per_magnetic_atom": 16.2}, {"order": "the ground state's order (spins opposed in none of the Cu–Cu pairs at 4.47 Å and 2/3 at 4.78 Å)", "energy_meV_per_magnetic_atom": 51}]}, "structure": {"cell": {"a": 4.89, "b": 8.124, "c": 4.526, "beta": 96.08}, "sites": [["Cu", "2a", 0, 0, 0], ["As", "4h", 0, 0.334, 0.5], ["O", "4i", 0.3878, 0, 0.7229], ["O", "8j", 0.1623, 0.1807, 0.2749]], "relaxed_in": "r²SCAN", "starting_structure": "a calculated one, made by putting other elements into a structure from the Materials Project or the Crystallography Open Database and relaxing it with the learned potential PET-OMat"}, "ground_state": {"method": "r²SCAN", "program": "dft", "energy_above_hull_meV_per_atom": 0}, "notes_on_the_results": {"notes": ["By their coarse meshes of k-points, the list's energies can be several meV off.", "The runs in the list of orders had another structure, spin state or filling of the orbitals than the ground state, so their energies don't measure the coupling of its spins.", "The crystal's relaxation began in space group P-31m with 9 atoms in the primitive cell, and didn't keep that symmetry.", "Learned potentials relaxed some other structures of this formula and put them higher, and DFT didn't calculate them, so one may still be lower.", "Spins are parallel out to 4.53 Å, and opposed in all of the Cu–Cu pairs at 4.74 Å and in none at 4.89 Å. The spins form alternating (010) layers, 4.1 Å apart.", "This is the lowest state found from 11 collinear starts. The list's distances and energies, per Cu, are from rougher runs with fewer k-points, on the structure to which parallel spins first relaxed. With the two compared states relaxed and with the full k-points, this state lies 12.5 meV per Cu below parallel spins. The list leaves out further states, from +71 up.", "This order ends lower than in the list, after a relaxation that strains the crystal by up to 6.8% and shifts atoms by up to 0.12 Å.", "Parallel spins gain 150 meV per Cu on leaving the crystal's symmetry, under which the electrons share a degenerate level's orbitals equally. That comes from filling some of those orbitals rather than others, together with the distortion, and mostly from the filling if the atoms hardly move. The comparison of the orders allows for it.", "Without a U, the gap in r²SCAN of a compound with moments on an open d shell can be several times too narrow."]}}